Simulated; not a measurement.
{"formula": "Ba3Ag9Zn2", "space_group": "Immm", "property": "Bader charges", "method": {"name": "r²SCAN, with Bader's analysis of the density", "program": "our DFT code", "known_error": "In our tests on over 100 crystals, our DFT code's and VASP's mean charges of an element differed by 0.01 e in the median, and by about 0.3 e at most, in perchlorates, where our DFT code's match a calculation with all the electrons."}, "notes": ["Sites are numbered by element in the order of the structure's list, and are given only where an element's atoms differ by 0.05 e or more.", "A Bader charge is not an oxidation state: in a salt it's usually smaller, and in an alloy it also counts how the atoms share the space.", "Our own script averages the atoms' charges, and gives any maximum of the density on a bond between two like atoms of a non-metal or metalloid to those atoms.", "Electrons between the atoms, as in an electride, count as an atom's unless the density has a maximum there."], "caution": "The crystal's structure or ground state is in some doubt; see the notes after the results.", "values": {"mean_charges_e": {"Ba": 1.26, "Ag": -0.43, "Zn": 0.05}, "charges_of_unlike_sites_e": {"Ag1": -0.39, "Ag2": -0.39, "Ag3": -0.49}, "mean_basin_volumes_Å3": {"Ba": 28.5, "Ag": 24.5, "Zn": 19.0}}, "structure": {"cell": {"a": 4.683, "b": 10.814, "c": 13.598}, "sites": [["Ba", "2a", 0, 0, 0], ["Ba", "4i", 0, 0, 0.3099], ["Ag", "2d", 0.5, 0, 0.5], ["Ag", "8l", 0, 0.2809, 0.106], ["Ag", "8l", 0, 0.319, 0.3123], ["Zn", "4h", 0, 0.2393, 0.5]], "relaxed_in": "r²SCAN", "starting_structure": "a calculated one from the Alexandria database"}, "ground_state": {"method": "r²SCAN", "program": "our DFT code", "energy_above_hull_meV_per_atom": 50, "magnetic_order": "none"}, "notes_on_the_results": {"notes": ["The remaining notes are on the crystal's structure and ground state.", "The crystal's relaxation moved far from the starting structure."]}, "run_times": {"this_property": ["Our DFT code, r²SCAN single point with Bader charges (14 atoms, 288 k-points): 36 s on 16 vCPUs (Intel Xeon)."]}}